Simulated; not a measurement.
{"formula": "CsTiSbO4", "space_group": "P2_1/m", "property": "electric field gradients and quadrupole couplings", "method": {"name": "r²SCAN+rVV10", "program": "dft", "known_error": "In our tests on 74 crystals, 83 quadrupole couplings of various elements lay typically 10% from the measured ones, and within 25% four times in five, though small ones can be far off."}, "notes": ["The gradients are for atoms at rest. Vzz is the tensor's principal value of largest size. A coupling is the size of eQVzz/h, for the isotope's tabulated quadrupole moment Q (Stone, IAEA, INDC(NDS)-0833, 2021). A site's number counts its element's sites in the structure's order.", "Spin–orbit coupling is left out, which can move the gradients at and beside Sb. In our tests it moved some heavy elements' by next to nothing, and Bi's in Bi₂Se₃ by over half.", "The remaining notes are on the crystal's structure and ground state.", "In a wide-gap oxide of Ti, V, Nb, Ta, Mo or W, the gap in r²SCAN+rVV10 is typically 0 to 15% below the measured edge of absorption, by our tests."], "caution": "Some of these results are doubtful; see the notes after them.", "structure": {"cell": {"a": 6.815, "b": 6.085, "c": 7.806, "beta": 123.03}, "sites": [["Cs", "2e", 0.3278, 0.25, 0.5087], ["Ti", "2e", 0.6924, 0.25, 0.2612], ["Sb", "2e", 0.0744, 0.25, 0.8613], ["O", "2e", 0.3799, 0.25, 0.1478], ["O", "2e", 0.8, 0.25, 0.5257], ["O", "4f", 0.2031, 0.0026, 0.7917]], "relaxed_in": "r²SCAN+rVV10", "starting_structure": "a calculated one from the Alexandria database"}, "values": {"sites": {"Cs": {"Vzz_1e21_V_per_m2": -8.5, "asymmetry": 0.82, "isotope": "133Cs", "quadrupole_coupling_size_MHz": 0.705, "highest_NQR_line_MHz": 0.14}, "Ti": {"Vzz_1e21_V_per_m2": 1.31, "asymmetry": 0.38, "isotope": "49Ti", "quadrupole_coupling_size_MHz": 7.82, "highest_NQR_line_MHz": 1.65}, "Sb": {"Vzz_1e21_V_per_m2": -32.9, "asymmetry": 0.1, "Vzz_axis": "at 51° to its shortest bond (to O)", "isotope": "121Sb", "quadrupole_coupling_size_MHz": 432, "highest_NQR_line_MHz": 129}, "O1": {"Vzz_1e21_V_per_m2": 4.7, "asymmetry": 0.2, "isotope": "17O", "quadrupole_coupling_size_MHz": 2.91, "highest_NQR_line_MHz": 0.866}, "O2": {"Vzz_1e21_V_per_m2": 3.38, "asymmetry": 0.03, "isotope": "17O", "quadrupole_coupling_size_MHz": 2.09, "highest_NQR_line_MHz": 0.627}, "O3": {"Vzz_1e21_V_per_m2": 7.71, "asymmetry": 0.37, "isotope": "17O", "quadrupole_coupling_size_MHz": 4.77, "highest_NQR_line_MHz": 1.4}}}, "ground_state": {"method": "r²SCAN+rVV10", "program": "dft", "energy_above_hull_meV_per_atom": 56, "magnetic_order": "none"}, "notes_on_the_results": {"notes": ["By Löwdin's projections, Sb's p orbital along the axis of Vzz holds 0.87 electrons, and the two across it 0.53 each on average. These counts move charge from anions to cations, so they compare only between sites with like neighbours, and to about 0.03 electron. In our tests such counts followed large changes of a gradient, but not always those of about 10%.", "Where the asymmetry is near 1, Vzz's sign and axis say little.", "The remaining notes are on the crystal's structure and ground state.", "The crystal's relaxation moved far from the starting structure."]}, "run_times": {"this_property": ["r²SCAN+rVV10 single point with electric field gradients (14 atoms, 150 k-points): 9 s on 16 vCPUs (AMD EPYC).", "r²SCAN+rVV10 single point (14 atoms, 150 k-points): 14 s on 16 vCPUs (AMD EPYC).", "Together these used 6.1 vCPU-minutes."]}}